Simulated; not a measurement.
{"formula": "RhPt6Ag", "space_group": "P4/mmm", "property": "optical response and colour of a metal", "method": {"name": "r²SCAN", "program": "dft", "known_error": "In our tests on 21 metals, its reflectance near 633 nm missed the measured one by 4 percentage points in the median, but by 19 to 28 in copper, TiN and AuAl₂, and in an earlier test by 38 in VN."}, "notes": ["The spectrum is that of independent particles, without local fields or spin–orbit coupling. The free electrons' damping isn't calculated, but taken as 0.1 eV. The transitions between bands are smeared by 0.1 eV, and their lifetimes, which would smooth peaks and dips, are left out.", "A reflectance is a flat surface's at normal incidence, and the colour is that of its mirror reflection in daylight. They and ε are means over polarisations. The film is free-standing and has that mean ε, and the sunlight is AM1.5G. The sphere is far smaller than the wavelength, and a value for a range is a mean over photon energy.", "These are the figures of the magnetic order that is given, and can change much with that order. The plasma energy and colour can be far off if the moments are false.", "The lowest plasmon is taken as the first energy at which ε₁ rises through zero with an ε₂ under 2, or under 5 if that zero is sharp.", "The remaining notes are on the crystal's structure and ground state.", "The magnetic orders were compared without spin–orbit coupling, which is strong on Rh, and can change which is lowest.", "r²SCAN can give a metal moments that are too large, or that the real one lacks, and can choose the wrong order."], "values": {"unscreened_plasma_energy_of_free_electrons_eV": 5.99, "least_unscreened_plasma_energy_over_polarisations_eV": 5.28, "polarisation_of_plasmon_and_onset": "across c", "lowest_plasmon_eV": null, "interband_onset_eV": null, "reflectance_percent": {"450 nm": 69, "550 nm": 73, "633 nm": 75, "650 nm": 76}, "permittivity_at_633_nm": {"ε1": -21, "ε2": 25}, "interband_ε2": {"0.5 eV": 106, "0.75 eV": 94, "1 eV": 88, "1.25 eV": 57, "1.5 eV": 37, "2 eV": 24, "3 eV": 12, "5 eV": 4.6}, "plasmonic_quality_−ε1/ε2_at_633_nm": 0.85, "colour_CIELAB": {"L*": 89, "a*": 0, "b*": 3, "C*": 3}, "sunlight_absorbed_by_an_opaque_piece_percent": 23, "daylight_through_a_10_nm_film_percent": 17, "width_of_hyperbolic_range_eV": 0.0, "absorption_of_a_small_sphere_in_water_um2_per_um3": {"400 to 700 nm": 11, "700 to 1350 nm": 2.1}, "mean_interband_ε2_from_800_to_2500_nm": 76}, "structure": {"cell": {"a": 3.947, "c": 7.872}, "sites": [["Rh", "1a", 0, 0, 0], ["Pt", "1c", 0.5, 0.5, 0], ["Pt", "1d", 0.5, 0.5, 0.5], ["Pt", "4i", 0, 0.5, 0.2446], ["Ag", "1b", 0, 0, 0.5]], "relaxed_in": "r²SCAN", "starting_structure": "a calculated one from the Alexandria database"}, "ground_state": {"method": "r²SCAN", "program": "dft", "energy_above_hull_meV_per_atom": 24, "magnetic_order": "ferromagnetic"}, "notes_on_the_results": {"notes": ["The free electrons' plasma energy is 5.99 eV (6.3 across c and 5.3 along c). The plasmon is given for light polarised across c, where the crystal conducts best. That polarisation's ε₁ first rises through zero at 6.30 eV, but with an ε₂ of 3.5 that is too damped to count as a plasmon. With such a loss a zero counts only if its width is under a fifth of its energy, and this one's width is 4.47 eV. That polarisation has no plasmon up to 24 eV.", "For light polarised across c, the ε₂ of the transitions between bands is already over 1 at 0.3 eV, the lowest energy that is looked at, so no onset is given.", "The absorption of a small sphere of it in water has no strong, clear peak between 0.5 and 5 eV, but rises to 115 μm² per μm³ by 5 eV. The sphere's plasmon needs ε₁ near −3.5 and a small ε₂.", "From 6.31 eV to 6.38 eV, ε₁ is negative for one polarisation and positive for another. But to count as hyperbolic it has to be larger in size than ε₂ in both, and no such range is 0.05 eV wide. Within that stretch it comes nearest at 6.35 eV, where ε is 0.07 + 3.5i across c and −0.07 + 3.4i along c."]}, "run_times": {"this_property": ["r²SCAN single point with independent-particle optics (8 atoms, 784 k-points, 196-point k-mesh for the optics, 149 bands, k·p interpolation between the k-points, spin-polarised): 3.0 min on 4 vCPUs (AMD EPYC)."]}}